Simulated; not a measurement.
{"formula": "RbPbMn2Br8", "space_group": "P-3", "property": "relaxed structure and formation energy", "method": {"name": "r²SCAN+U+rVV10 (U = 1.7 eV on Mn)", "program": "dft", "known_error": "On oxides and halides with a U in our tests, it missed measured formation enthalpies by 0.03 eV per atom and volumes by 2% on average. Its competing phases and elements may have used any of our builds. Put on one zero, their energies agreed within 0.13 meV per atom in nine of ten, but about one magnetic run in fifty ended in another state."}, "notes": ["A learned potential took the relaxation's first steps, and DFT finished it. No distortion of lower symmetry was looked for, except any that an order of spins or orbitals brings, so the crystal may be unstable against one.", "The hull is built from a list of measured and predicted phases of these elements, in the same method. Most of those were relaxed by a learned potential and then loosely by DFT, which in a few left the potential's cell as it was.", "The energies of the metals with a U, and of O₂, F₂ and Cl₂, each have a shift that is fitted to measured formation enthalpies.", "A label such as Br1 counts that element's sites, in the structure's order.", "The formation energy is relative to bcc Rb, fcc Pb, Mn's fitted energy and solid Br₂.", "Our list of phases has no other structure of this formula, so none was compared.", "r²SCAN+U+rVV10 can choose the wrong magnetic order, or give one to a crystal that really has none."], "caution": "Some of these results are doubtful; see the notes after them.", "values": {"formation_energy_eV_per_atom": -1.139, "energy_above_hull_meV_per_atom": 109, "band_gap_eV": 0.0, "states_at_fermi_level_per_eV_per_atom": 0.16, "unenhanced_sommerfeld_coefficient_mJ_per_K2_per_mol_of_atoms": 0.38, "density_g_per_cm3": 4.37, "volume_Å3_per_atom": 32.97, "magnetic_order": "ferromagnetic", "kind_of_order_is_decided_in_this_method": true, "net_moment_μB_per_formula_unit": 9.0, "formation_energy_with_spin_orbit_eV_per_atom": -1.117, "band_gap_with_spin_orbit_eV": 0.0, "states_at_fermi_level_with_spin_orbit_per_eV_per_atom": null, "dimensions_of_bonding": 3, "is_polar": false, "nearest_neighbours_Å": {"Mn–Br": 2.44, "Pb–Br": 2.89, "Rb–Br": 3.86}, "neighbours": {"Rb": "12 Br (6 at 3.86 and 6 at 3.95 Å) [RbBr₁₂ cuboctahedron]", "Pb": "6 Br at 2.89 Å [PbBr₆ octahedron, angles 86 to 94°]", "Mn": "4 Br (1 at 2.44 and 3 at 2.51 Å) [MnBr₄ tetrahedron]", "Br1": "1 Mn at 2.44 Å and 3 Rb at 3.95 Å", "Br2": "1 Mn at 2.51 Å, 1 Pb at 2.89 Å (Mn–Br–Pb 119°) and 1 Rb at 3.86 Å"}, "lowest_mixture_of_other_formulas": [{"formula": "MnBr2", "space_group": "P-3m1", "share_of_atoms": 0.5, "formation_energy_eV_per_atom": -1.259, "structure_is_from": "the Materials Project"}, {"formula": "RbPb2Br5", "space_group": "I4/mcm", "share_of_atoms": 0.333, "formation_energy_eV_per_atom": -1.324, "structure_is_from": "the Materials Project"}, {"formula": "RbBr3", "space_group": "Pnma", "share_of_atoms": 0.167, "formation_energy_eV_per_atom": -1.063, "structure_is_by_analogy": true}], "energy_above_that_mixture_meV_per_atom": 109}, "structure": {"cell": {"a": 6.839, "c": 9.766}, "sites": [["Rb", "1a", 0, 0, 0], ["Pb", "1b", 0, 0, 0.5], ["Mn", "2d", "1/3", "2/3", 0.2451], ["Br", "2d", "1/3", "2/3", -0.0043], ["Br", "6g", 0.0241, 0.3457, 0.6818]], "relaxed_in": "r²SCAN+U+rVV10 (U = 1.7 eV on Mn)", "before_relaxation": {"source": "a calculated one from the Alexandria database", "space_group": "P-3", "cell": {"a": 7.099, "c": 10.147}, "sites": [["Rb", "1a", 0, 0, 0], ["Pb", "1b", 0, 0, 0.5], ["Mn", "2d", "1/3", "2/3", 0.2489], ["Br", "2d", "1/3", "2/3", 0.0139], ["Br", "6g", 0.0011, 0.334, 0.6866]]}}, "notes_on_the_results": {"notes": ["The values with spin–orbit coupling rest on a further run, with no atom moved and the spins started along c. All the others leave it out. In our tests on four compounds of Pb, formation energies lay 0.12 eV per atom below measured enthalpies on average without the coupling, and 0.03 below with it. The states vary steeply with energy near the Fermi level, so their average can be far from the density at that level itself.", "The states at the Fermi level are averaged over about 0.1 eV. Its bands overlap so little that this average may be what gives it most of them, so they and the Sommerfeld coefficient are only rough.", "Through its 6 Br, Pb shares corners with 6 Mn. Through its 4 Br, Mn shares corners with 3 Pb. That count leaves out Rb.", "Occupations of the d shells' natural orbitals, out of 1 for each spin, with U = 1.7 eV on Mn: Mn, majority 1.00 × 2, 0.99 × 2, 0.98 and minority 0.09, 0.08 × 2, 0.04 × 2.", "The electrons with a U may settle in several states, and this is the lowest that a search found in this cell.", "It has no gap, as the valence and conduction bands overlap, by at least 0.13 eV.", "With spin–orbit coupling it has no gap, as the valence and conduction bands, of both spins together, touch. Without it there is none, as they overlap by at least 0.13 eV.", "The crystal comes out as a metal with its U, which suits insulators: a U favours moments, and an order of charges or orbitals that would open a gap can be missed."]}, "run_times": {"relaxation_and_ground_state": ["The learned potential PET-OMat, first guess at the structure, which DFT may not use (12 atoms): 11 s on 4 vCPUs (AMD EPYC).", "r²SCAN+U+rVV10 single point, 4 runs (12 atoms, spin-polarised): from 13 s (18 k-points, light settings) to 25 s (24 k-points) on 4 vCPUs (Intel Xeon), summing to 70 s.", "r²SCAN+U+rVV10 single point, 10 runs (spin-polarised, light settings): from 8 s (12 atoms, 100 k-points) to 34 s (24 atoms, 48 k-points) on 16 vCPUs (Intel Xeon), summing to 3.2 min.", "r²SCAN+U+rVV10 search for the lowest filling of the orbitals, 2 runs (12 atoms, 9 k-points, spin-polarised, light settings): 20 to 36 s each on 4 vCPUs (Intel Xeon).", "r²SCAN+U+rVV10 relaxation, 4 runs (spin-polarised): from 32 s (12 atoms, 81 k-points, 7 steps) to 63 s (24 atoms, 36 k-points, 6 steps) on 16 vCPUs (Intel Xeon), summing to 3.1 min.", "r²SCAN+U+rVV10 single point with band energies, 4 runs (12 atoms, 288 k-points, spin-polarised): from 27 s (bands at 15 k-points) to 60 s (bands at 116 k-points) on 16 vCPUs (Intel Xeon), summing to 2.7 min.", "r²SCAN+U+rVV10 single point with density of states (12 atoms, 48 k-points, 384-point k-mesh for the density of states, spin-polarised): 16 s on 16 vCPUs (Intel Xeon).", "r²SCAN+U+rVV10+SOC single point with density of states (12 atoms, 48 k-points, 384-point k-mesh for the density of states): 4.4 min on 16 vCPUs (Intel Xeon).", "r²SCAN+U+rVV10+SOC single point with band energies (12 atoms, 48 k-points, bands at 16 k-points): 24 s on 16 vCPUs (Intel Xeon).", "Together these used 3.9 vCPU-hours."]}}